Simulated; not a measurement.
{"material": "ZrGe₂ on CdS(000-1)", "family": "semiconductors under one contact", "design": {"semiconductor": "CdS", "face": "(000-1)", "contact": "ZrGe2"}, "name": "ZrGe₂ on CdS(000-1)", "semiconductor": "CdS", "semiconductor_face": "(000-1)", "contact": "ZrGe2", "contact_structure": "C49", "contact_space_group": "Cmcm", "spin": "none, so any magnetic order is left out", "terminating_element": null, "segregated_element": null, "method": "Periodic cells of alternating semiconductor and contact, each with two interfaces and its own orientation of the contact, which takes the strain. The learned potential PET-MAD chose each cell's endings and arrangement. Our DFT code then relaxed all but the semiconductor's middle in r²SCAN (PAW, 480 eV). A barrier joins r²SCAN's Fermi level to the bulk's HSE06 band edges through the electrostatic potential in that middle, with spin–orbit coupling in the valence edge. It is the named face's, and the interface energy is the mean of that face's and the opposite one's. The interface energy is against the bulk semiconductor and the strained contact, whose strain energy is the learned potential's, at the chemical potentials given, which are in the middle of any range that is left free, and against the pure element for any added atoms. That with no reservoir has each cell at the potentials that favour it least, of those that the two crystals allow. A relaxation has settled once its forces are under 0.12 eV/Å and the next step promises under 0.03 eV, or once they are under 0.35 eV/Å and two steps have gained under 0.03 eV.", "check_against_measurements": {"summary": "The calculated electron barriers were compared with 84 published values, for cleanly laid metals and a few silicides on 16 semiconductors, and their difference between two semiconductors under one contact was 0.42 eV off (root mean square), or 0.38 eV without two partly finished cases. Diamond, SiC, GaN and ZnO were then set aside, as their barriers had been 0.6 to 1.2 eV off in separate checks of changing the contact, and on the other eleven it was 0.30 eV off, against 0.58 eV for predicting none, with barriers that were 0.16 eV too low on average, and nearly 0.4 eV on ZnS, ZnTe and CdTe. The difference between two contacts on one III–V crystal was worse than predicting none, and so was that between two nitrides or other such compounds on Si or Ge. On Ge, counting a later comparison, six of the seven contacts that were calculated under 0.35 eV measure 0.49 to 0.60. The ordered alloys, InAs, GaSb, AlSb, AlP, BP, BAs, BeTe, CdSe, the polar faces of CdS, compound contacts on any of these but Si and Ge, hole barriers, interface energies and the effect of changing the face are unchecked.", "properties": {"electron barrier": {"bar": "missed, with an error in a change of 0.42 eV, against a bar of 0.40 and 1.50 for predicting no change, once two partly finished cases are counted", "least_change_taken_as_resolved": "0.45 eV"}}, "failed": {"a barrier's change between two contacts on one III–V crystal": "an error in a change of 0.22 eV, against a bar of 0.40 and 0.17 for predicting no change", "a barrier's change between two nitrides or other such compounds on Si or Ge": "an error in a change of 0.36 eV, against a bar of 0.40 and 0.26 for predicting no change"}}, "notes": ["on this polar face the barrier is rough, as the potential's slope in the semiconductor's middle is followed in a straight line to the face", "every interface is clean and at 0 K; the search lets the outer 3 to 4 Å of each crystal mix, which for a reactive metal can take up most or all of the contact, as that may be only 11 Å thick", "the search is short and can miss the lowest arrangement, and the barriers have no image lowering or band bending", "the k-mesh is shifted to leave out the zone's centre, so states at a band's very edge aren't sampled; a negative barrier means that the Fermi level lies in the band, and its size is rough", "VASP supplied the band edges' small steps from the k-mesh to the true extrema, and the spin–orbit shift", "the search could add or remove outer atoms, so the element that meets the contact needn't be the one that usually ends this face"], "caution": "Some of these results are doubtful; see the notes after them.", "electron_barrier_eV": 0.34, "hole_barrier_eV": 1.82, "hse06_band_gap_eV": 2.16, "interface_energy_J_per_m2": -1.04, "interface_energy_with_no_reservoir_J_per_m2": 0.15, "values_are": "means over the cells", "cells_without_a_result": 0, "barrier_standard_error_eV": 0.1, "barrier_standard_error_is": "from the 0.14 eV by which such a contact's cells usually scatter", "chemical_potentials_against_the_elements_eV": {"Cd": -0.81, "S": -0.81, "Zr": -0.94, "Ge": -0.47}, "cells": [{"contact_face": "(010)", "contact_strains_percent": [-3.3, -5.2], "area_angstrom2": 105.4, "formula": "Cd49Ge48S59Zr32", "electron_barrier_eV": 0.33, "hole_barrier_eV": 1.83, "interface_energy_J_per_m2": -1.05, "rough_electron_barrier_at_the_opposite_face_eV": -0.39, "k_mesh": [4, 2, 1], "largest_force_eV_per_angstrom": 0.07, "relaxation_settled": true, "thickest_mixed_layer_angstrom": 0.0, "contact_atoms": 80, "contact_atoms_over_3.6_angstrom_from_the_semiconductors": 57, "structure_from_the_learned_potential": {"lattice_angstrom": [[6.256, 3.612, 0.0], [-10.426, 10.835, 0.0], [-7.077, 4.156, 39.209]], "species": ["Ge", "Ge", "Ge", "Ge", "Ge", "Ge", "Ge", "Ge", "Ge", "Ge", "Ge", "Ge", "Ge", "Ge", "Ge", "Ge", "Zr", "Zr", "Zr", "Zr", "Zr", "Zr", "Zr", "Zr", "S", "S", "S", "S", "S", "S", "S", "S", "Cd", "Cd", "Cd", "Cd", "Cd", "Cd", "Cd", "S", "S", "S", "S", "S", "S", "S", "Cd", "Cd", "Cd", "Cd", "Cd", "Cd", "Cd", "S", "S", "S", "S", "S", "S", "S", "Cd", "Cd", "Cd", "Cd", "Cd", "Cd", "Cd", "S", "S", "S", "S", "S", "S", "S", "Cd", "Cd", "Cd", "Cd", "Cd", "Cd", "Cd", "S", "S", "S", "S", "S", "S", "S", "Cd", "Cd", "Cd", "Cd", "Cd", "Cd", "Cd", "S", "S", "S", "S", "S", "S", "S", "Cd", "Cd", "Cd", "Cd", "Cd", "Cd", "Cd", "S", "S", "S", "S", "S", "S", "S", "Cd", "Cd", "Cd", "Cd", "Cd", "Cd", "Cd", "S", "S", "S", "S", "S", "S", "S", "S", "S", "Zr", "Zr", "Zr", "Zr", "Zr", "Zr", "Zr", "Zr", "Ge", "Ge", "Ge", "Ge", "Ge", "Ge", "Ge", "Ge", "Ge", "Ge", "Ge", "Ge", "Ge", "Ge", "Ge", "Ge", "Zr", "Zr", "Zr", "Zr", "Zr", "Zr", "Zr", "Zr", "Ge", "Ge", "Ge", "Ge", "Ge", "Ge", "Ge", "Ge", "Ge", "Ge", "Ge", "Ge", "Ge", "Ge", "Ge", "Ge", "Zr", "Zr", "Zr", "Zr", "Zr", "Zr", "Zr", "Zr"], "cartesian_positions_angstrom": [[-3.872, 7.419, -14.582], [-5.694, 10.573, -14.565], [-2.052, 4.264, -14.564], [-0.744, 9.224, -14.571], [-3.22, 9.9, -14.567], [-1.397, 6.742, -14.567], [-4.525, 4.936, -14.564], [-6.348, 8.094, -14.565], [-2.569, 12.384, -14.558], [1.08, 6.064, -14.557], [-0.227, 1.102, -14.548], [2.905, 2.901, -14.547], [-5.046, 13.06, -14.544], [-8.174, 11.254, -14.543], [3.553, 5.389, -14.544], [0.426, 3.582, -14.544], [-5.421, 6.524, -12.397], [-2.317, 8.316, -12.392], [2.644, 6.989, -12.379], [-7.24, 9.663, -12.38], [-0.498, 5.17, -12.377], [-4.132, 11.463, -12.378], [4.468, 3.81, -12.366], [1.343, 1.996, -12.366], [-1.667, 10.802, -11.408], [0.163, 7.633, -11.407], [-4.752, 8.966, -11.379], [-2.976, 5.887, -11.379], [1.998, 4.45, -11.383], [-9.762, 10.372, -11.385], [-1.174, 2.733, -11.364], [-6.58, 12.097, -11.362], [-6.285, 10.929, -8.899], [-2.018, 3.541, -8.888], [2.066, 3.705, -8.841], [-4.099, 14.388, -8.835], [-4.14, 7.24, -8.972], [-2.003, 10.846, -8.806], [0.046, 7.294, -8.808], [-2.081, 8.434, -8.092], [-4.132, 11.985, -8.082], [-0.028, 4.881, -8.082], [-6.2, 8.502, -8.086], [-4.079, 4.824, -8.084], [4.233, 4.75, -8.072], [2.061, 1.294, -8.072], [-8.341, 12.039, -5.5], [-6.256, 8.427, -5.5], [-4.17, 12.039, -5.5], [-4.17, 4.816, -5.5], [-2.085, 8.427, -5.5], [4.17, 4.816, -5.5], [0.0, 4.816, -5.5], [-6.256, 10.835, -4.666], [-4.17, 7.223, -4.666], [-2.085, 10.835, -4.666], [-2.085, 3.612, -4.666], [0.0, 7.223, -4.666], [0.0, 0.0, -4.666], [2.085, 3.612, -4.666], [-6.256, 10.835, -2.112], [-4.17, 7.223, -2.112], [-2.085, 10.835, -2.112], [-2.085, 3.612, -2.112], [0.0, 7.223, -2.112], [0.0, 0.0, -2.112], [2.085, 3.612, -2.112], [-8.341, 12.039, -1.277], [-6.256, 8.427, -1.277], [-4.17, 12.039, -1.277], [-4.17, 4.816, -1.277], [-2.085, 8.427, -1.277], [4.17, 4.816, -1.277], [0.0, 4.816, -1.277], [-8.341, 12.039, 1.277], [-6.256, 8.427, 1.277], [-4.17, 12.039, 1.277], [-4.17, 4.816, 1.277], [-2.085, 8.427, 1.277], [4.17, 4.816, 1.277], [0.0, 4.816, 1.277], [-6.256, 10.835, 2.112], [-4.17, 7.223, 2.112], [-2.085, 10.835, 2.112], [-2.085, 3.612, 2.112], [0.0, 7.223, 2.112], [0.0, 0.0, 2.112], [2.085, 3.612, 2.112], [-6.256, 10.835, 4.666], [-4.17, 7.223, 4.666], [-2.085, 10.835, 4.666], [-2.085, 3.612, 4.666], [0.0, 7.223, 4.666], [0.0, 0.0, 4.666], [2.085, 3.612, 4.666], [-8.341, 12.039, 5.5], [-6.256, 8.427, 5.5], [-4.17, 12.039, 5.5], [-4.17, 4.816, 5.5], [-2.085, 8.427, 5.5], [4.17, 4.816, 5.5], [0.0, 4.816, 5.5], [2.12, 1.216, 8.01], [-6.299, 8.326, 8.009], [4.111, 4.878, 8.025], [-4.195, 4.798, 8.038], [-4.221, 12.119, 8.054], [-2.088, 8.433, 8.074], [0.034, 4.807, 8.089], [-6.245, 10.751, 8.748], [-0.012, 0.1, 8.812], [-2.182, 10.85, 8.941], [-4.174, 7.206, 8.934], [-2.095, 3.657, 8.963], [-0.022, 7.213, 8.984], [2.112, 3.572, 8.978], [-6.941, 10.801, 11.196], [-9.653, 10.562, 11.235], [-5.175, 6.977, 11.246], [3.47, 6.447, 11.281], [-1.493, 11.497, 11.322], [3.202, 3.755, 11.323], [0.753, 7.724, 11.419], [-5.454, 12.781, 11.744], [0.718, 5.728, 13.596], [-2.321, 3.967, 13.61], [-0.466, 0.853, 13.607], [-1.082, 8.818, 13.617], [-4.118, 7.071, 13.632], [-2.813, 11.918, 13.618], [2.473, 2.604, 13.646], [-5.973, 10.128, 13.655], [-5.365, 12.719, 14.424], [3.245, 5.06, 14.486], [-8.472, 10.894, 14.5], [1.415, 8.185, 14.528], [-6.635, 7.699, 14.55], [-1.678, 6.402, 14.601], [-3.51, 9.525, 14.598], [0.112, 3.26, 14.593], [4.168, 3.456, 16.701], [-3.787, 13.604, 16.704], [-6.906, 11.806, 16.709], [-4.436, 11.132, 16.731], [2.344, 6.616, 16.742], [-7.564, 9.318, 16.739], [-5.733, 6.154, 16.766], [-1.446, 2.324, 16.753], [-3.264, 5.48, 16.77], [1.042, 1.646, 16.746], [1.695, 4.144, 16.759], [-5.086, 8.634, 16.774], [-0.128, 7.291, 16.784], [-2.608, 7.962, 16.79], [-1.952, 10.44, 16.778], [-0.787, 4.813, 16.786], [-1.041, 8.871, 18.987], [-4.175, 7.061, 18.983], [-2.873, 12.034, 18.948], [-6.001, 10.227, 18.946], [-0.526, 0.736, 18.938], [2.611, 2.546, 18.937], [-2.351, 3.899, 18.972], [0.787, 5.71, 18.976], [-3.524, 9.55, 19.845], [-6.651, 7.745, 19.85], [-5.345, 12.705, 19.835], [-8.474, 10.902, 19.83], [3.26, 5.027, 19.843], [0.131, 3.222, 19.832], [1.434, 8.192, 19.862], [-1.695, 6.385, 19.852], [-2.611, 7.965, 21.572], [-5.739, 6.16, 21.579], [-4.436, 11.123, 21.559], [-7.563, 9.32, 21.558], [4.168, 3.445, 21.554], [1.041, 1.642, 21.547], [2.343, 6.607, 21.572], [-0.784, 4.802, 21.562], [-5.088, 8.643, 22.455], [-1.96, 10.448, 22.453], [-6.911, 11.8, 22.44], [-3.782, 13.606, 22.436], [1.691, 4.124, 22.44], [-1.435, 2.319, 22.436], [-0.134, 7.286, 22.457], [-3.262, 5.482, 22.456]]}, "structure_relaxed_in_r2scan": {"lattice_angstrom": [[6.256, 3.612, 0.0], [-10.426, 10.835, 0.0], [-7.075, 4.161, 39.224]], "species": ["Ge", "Ge", "Ge", "Ge", "Ge", "Ge", "Ge", "Ge", "Ge", "Ge", "Ge", "Ge", "Ge", "Ge", "Ge", "Ge", "Zr", "Zr", "Zr", "Zr", "Zr", "Zr", "Zr", "Zr", "S", "S", "S", "S", "S", "S", "S", "S", "Cd", "Cd", "Cd", "Cd", "Cd", "Cd", "Cd", "S", "S", "S", "S", "S", "S", "S", "Cd", "Cd", "Cd", "Cd", "Cd", "Cd", "Cd", "S", "S", "S", "S", "S", "S", "S", "Cd", "Cd", "Cd", "Cd", "Cd", "Cd", "Cd", "S", "S", "S", "S", "S", "S", "S", "Cd", "Cd", "Cd", "Cd", "Cd", "Cd", "Cd", "S", "S", "S", "S", "S", "S", "S", "Cd", "Cd", "Cd", "Cd", "Cd", "Cd", "Cd", "S", "S", "S", "S", "S", "S", "S", "Cd", "Cd", "Cd", "Cd", "Cd", "Cd", "Cd", "S", "S", "S", "S", "S", "S", "S", "Cd", "Cd", "Cd", "Cd", "Cd", "Cd", "Cd", "S", "S", "S", "S", "S", "S", "S", "S", "S", "Zr", "Zr", "Zr", "Zr", "Zr", "Zr", "Zr", "Zr", "Ge", "Ge", "Ge", "Ge", "Ge", "Ge", "Ge", "Ge", "Ge", "Ge", "Ge", "Ge", "Ge", "Ge", "Ge", "Ge", "Zr", "Zr", "Zr", "Zr", "Zr", "Zr", "Zr", "Zr", "Ge", "Ge", "Ge", "Ge", "Ge", "Ge", "Ge", "Ge", "Ge", "Ge", "Ge", "Ge", "Ge", "Ge", "Ge", "Ge", "Zr", "Zr", "Zr", "Zr", "Zr", "Zr", "Zr", "Zr"], "cartesian_positions_angstrom": [[-3.875, 7.417, -14.577], [-5.696, 10.572, -14.567], [-2.054, 4.262, -14.568], [-0.746, 9.222, -14.566], [-3.221, 9.902, -14.565], [-1.396, 6.74, -14.563], [-4.528, 4.934, -14.559], [-6.351, 8.094, -14.559], [-2.571, 12.384, -14.561], [1.078, 6.062, -14.56], [-0.23, 1.102, -14.556], [2.904, 2.898, -14.555], [-5.048, 13.063, -14.547], [-8.175, 11.253, -14.545], [3.552, 5.387, -14.545], [0.427, 3.579, -14.547], [-5.414, 6.528, -12.391], [-2.328, 8.312, -12.407], [2.648, 6.987, -12.388], [-7.24, 9.671, -12.389], [-0.506, 5.166, -12.398], [-4.141, 11.46, -12.398], [4.464, 3.805, -12.388], [1.338, 1.998, -12.386], [-1.666, 10.807, -11.387], [0.165, 7.634, -11.385], [-4.758, 8.975, -11.357], [-2.971, 5.875, -11.357], [2.001, 4.45, -11.362], [-9.761, 10.377, -11.365], [-1.171, 2.731, -11.344], [-6.581, 12.103, -11.342], [-6.273, 10.892, -8.948], [-2.043, 3.569, -8.936], [2.078, 3.693, -8.858], [-4.103, 14.404, -8.854], [-4.161, 7.23, -9.069], [-2.007, 10.841, -8.816], [0.04, 7.294, -8.816], [-2.102, 8.422, -8.07], [-4.14, 11.991, -8.059], [-0.026, 4.872, -8.058], [-6.205, 8.487, -8.049], [-4.094, 4.83, -8.049], [4.231, 4.772, -8.047], [2.079, 1.281, -8.047], [-8.341, 12.039, -5.5], [-6.256, 8.427, -5.5], [-4.17, 12.039, -5.5], [-4.17, 4.816, -5.5], [-2.085, 8.427, -5.5], [4.17, 4.816, -5.5], [0.0, 4.816, -5.5], [-6.256, 10.835, -4.666], [-4.17, 7.223, -4.666], [-2.085, 10.835, -4.666], [-2.085, 3.612, -4.666], [0.0, 7.223, -4.666], [0.0, 0.0, -4.666], [2.085, 3.612, -4.666], [-6.256, 10.835, -2.112], [-4.17, 7.223, -2.112], [-2.085, 10.835, -2.112], [-2.085, 3.612, -2.112], [0.0, 7.223, -2.112], [0.0, 0.0, -2.112], [2.085, 3.612, -2.112], [-8.341, 12.039, -1.277], [-6.256, 8.427, -1.277], [-4.17, 12.039, -1.277], [-4.17, 4.816, -1.277], [-2.085, 8.427, -1.277], [4.17, 4.816, -1.277], [0.0, 4.816, -1.277], [-8.341, 12.039, 1.277], [-6.256, 8.427, 1.277], [-4.17, 12.039, 1.277], [-4.17, 4.816, 1.277], [-2.085, 8.427, 1.277], [4.17, 4.816, 1.277], [0.0, 4.816, 1.277], [-6.256, 10.835, 2.112], [-4.17, 7.223, 2.112], [-2.085, 10.835, 2.112], [-2.085, 3.612, 2.112], [0.0, 7.223, 2.112], [0.0, 0.0, 2.112], [2.085, 3.612, 2.112], [-6.256, 10.835, 4.666], [-4.17, 7.223, 4.666], [-2.085, 10.835, 4.666], [-2.085, 3.612, 4.666], [0.0, 7.223, 4.666], [0.0, 0.0, 4.666], [2.085, 3.612, 4.666], [-8.341, 12.039, 5.5], [-6.256, 8.427, 5.5], [-4.17, 12.039, 5.5], [-4.17, 4.816, 5.5], [-2.085, 8.427, 5.5], [4.17, 4.816, 5.5], [0.0, 4.816, 5.5], [2.118, 1.203, 8.015], [-6.3, 8.32, 8.022], [4.108, 4.876, 8.037], [-4.202, 4.798, 8.048], [-4.208, 12.118, 8.059], [-2.096, 8.433, 8.081], [0.042, 4.797, 8.092], [-6.237, 10.755, 8.704], [-0.014, 0.096, 8.796], [-2.181, 10.844, 8.914], [-4.177, 7.205, 8.905], [-2.089, 3.659, 8.918], [-0.031, 7.2, 8.921], [2.112, 3.558, 8.951], [-6.907, 10.781, 11.184], [-9.636, 10.533, 11.236], [-5.15, 6.937, 11.269], [3.443, 6.492, 11.283], [-1.468, 11.514, 11.33], [3.213, 3.782, 11.318], [0.78, 7.705, 11.376], [-5.454, 12.777, 11.764], [0.722, 5.736, 13.625], [-2.319, 3.958, 13.658], [-0.472, 0.854, 13.633], [-1.074, 8.827, 13.638], [-4.12, 7.076, 13.67], [-2.812, 11.914, 13.658], [2.47, 2.624, 13.667], [-5.974, 10.13, 13.691], [-5.366, 12.72, 14.45], [3.238, 5.063, 14.566], [-8.473, 10.899, 14.566], [1.413, 8.192, 14.582], [-6.639, 7.703, 14.609], [-1.676, 6.402, 14.643], [-3.508, 9.521, 14.636], [0.111, 3.256, 14.627], [4.168, 3.453, 16.731], [-3.788, 13.605, 16.74], [-6.906, 11.809, 16.744], [-4.442, 11.137, 16.758], [2.343, 6.618, 16.778], [-7.568, 9.325, 16.767], [-5.731, 6.154, 16.792], [-1.445, 2.322, 16.797], [-3.264, 5.483, 16.81], [1.042, 1.642, 16.77], [1.695, 4.144, 16.795], [-5.087, 8.641, 16.812], [-0.127, 7.296, 16.819], [-2.609, 7.964, 16.815], [-1.955, 10.445, 16.812], [-0.786, 4.811, 16.811], [-1.044, 8.871, 19.032], [-4.175, 7.063, 19.03], [-2.874, 12.033, 18.999], [-5.999, 10.229, 18.998], [-0.526, 0.739, 18.992], [2.608, 2.548, 18.991], [-2.351, 3.902, 19.024], [0.782, 5.71, 19.025], [-3.524, 9.551, 19.865], [-6.652, 7.746, 19.863], [-5.346, 12.707, 19.854], [-8.474, 10.901, 19.849], [3.258, 5.028, 19.86], [0.13, 3.221, 19.856], [1.431, 8.193, 19.873], [-1.697, 6.386, 19.873], [-2.612, 7.969, 21.587], [-5.74, 6.163, 21.586], [-4.436, 11.128, 21.576], [-7.564, 9.323, 21.574], [4.168, 3.449, 21.574], [1.042, 1.644, 21.568], [2.343, 6.609, 21.585], [-0.783, 4.803, 21.581], [-5.087, 8.645, 22.438], [-1.96, 10.452, 22.437], [-6.91, 11.804, 22.431], [-3.783, 13.609, 22.428], [1.693, 4.127, 22.431], [-1.436, 2.32, 22.427], [-0.134, 7.29, 22.439], [-3.262, 5.482, 22.438]]}}, {"contact_face": "(010)", "contact_strains_percent": [-4.2, -4.3], "area_angstrom2": 105.4, "formula": "Cd49Ge48S59Zr32", "electron_barrier_eV": 0.35, "hole_barrier_eV": 1.81, "interface_energy_J_per_m2": -1.03, "rough_electron_barrier_at_the_opposite_face_eV": -0.41, "k_mesh": [4, 2, 1], "largest_force_eV_per_angstrom": 0.081, "relaxation_settled": true, "thickest_mixed_layer_angstrom": 0.0, "contact_atoms": 80, "contact_atoms_over_3.6_angstrom_from_the_semiconductors": 55, "structure_from_the_learned_potential": {"lattice_angstrom": [[6.256, 3.612, 0.0], [-10.426, 10.835, 0.0], [0.292, 2.506, 39.169]], "species": ["Ge", "Ge", "Ge", "Ge", "Ge", "Ge", "Ge", "Ge", "Ge", "Ge", "Ge", "Ge", "Ge", "Ge", "Ge", "Ge", "Zr", "Zr", "Zr", "Zr", "Zr", "Zr", "Zr", "Zr", "S", "S", "S", "S", "S", "S", "S", "S", "Cd", "Cd", "Cd", "Cd", "Cd", "Cd", "Cd", "S", "S", "S", "S", "S", "S", "S", "Cd", "Cd", "Cd", "Cd", "Cd", "Cd", "Cd", "S", "S", "S", "S", "S", "S", "S", "Cd", "Cd", "Cd", "Cd", "Cd", "Cd", "Cd", "S", "S", "S", "S", "S", "S", "S", "Cd", "Cd", "Cd", "Cd", "Cd", "Cd", "Cd", "S", "S", "S", "S", "S", "S", "S", "Cd", "Cd", "Cd", "Cd", "Cd", "Cd", "Cd", "S", "S", "S", "S", "S", "S", "S", "Cd", "Cd", "Cd", "Cd", "Cd", "Cd", "Cd", "S", "S", "S", "S", "S", "S", "S", "Cd", "Cd", "Cd", "Cd", "Cd", "Cd", "Cd", "S", "S", "S", "S", "S", "S", "S", "S", "S", "Zr", "Zr", "Zr", "Zr", "Zr", "Zr", "Zr", "Zr", "Ge", "Ge", "Ge", "Ge", "Ge", "Ge", "Ge", "Ge", "Ge", "Ge", "Ge", "Ge", "Ge", "Ge", "Ge", "Ge", "Zr", "Zr", "Zr", "Zr", "Zr", "Zr", "Zr", "Zr", "Ge", "Ge", "Ge", "Ge", "Ge", "Ge", "Ge", "Ge", "Ge", "Ge", "Ge", "Ge", "Ge", "Ge", "Ge", "Ge", "Zr", "Zr", "Zr", "Zr", "Zr", "Zr", "Zr", "Zr"], "cartesian_positions_angstrom": [[-1.654, 10.792, -14.581], [0.168, 7.636, -14.58], [-4.783, 8.989, -14.57], [-5.435, 6.506, -14.574], [-2.958, 5.828, -14.569], [-2.308, 8.31, -14.571], [-9.733, 10.336, -14.555], [1.991, 4.476, -14.555], [-6.609, 12.149, -14.552], [-1.133, 2.663, -14.552], [-7.26, 9.664, -14.557], [2.644, 6.955, -14.556], [-4.132, 11.469, -14.555], [-0.484, 5.15, -14.553], [1.341, 1.988, -14.541], [4.469, 3.793, -14.541], [-3.197, 9.885, -12.394], [-1.387, 6.75, -12.394], [-6.349, 8.068, -12.39], [-4.537, 4.93, -12.389], [0.428, 3.583, -12.371], [-5.032, 13.039, -12.371], [-8.169, 11.234, -12.37], [3.551, 5.379, -12.37], [-3.877, 7.402, -11.415], [-0.73, 9.224, -11.39], [-5.712, 10.573, -11.398], [-2.047, 4.227, -11.397], [2.873, 2.931, -11.375], [-0.203, 1.036, -11.372], [-2.531, 12.313, -11.365], [1.048, 6.114, -11.367], [2.157, 3.536, -8.863], [-0.032, 0.099, -8.867], [-2.092, 10.906, -8.943], [0.058, 7.184, -8.933], [-6.178, 10.806, -8.819], [-2.074, 3.696, -8.822], [-4.097, 7.269, -8.807], [-6.231, 8.4, -8.088], [-4.182, 4.856, -8.088], [-2.001, 8.478, -8.093], [-8.291, 11.972, -8.077], [4.137, 4.896, -8.077], [-4.163, 12.128, -8.076], [0.08, 4.777, -8.076], [-8.341, 12.039, -5.5], [-6.256, 8.427, -5.5], [-4.17, 12.039, -5.5], [-4.17, 4.816, -5.5], [-2.085, 8.427, -5.5], [4.17, 4.816, -5.5], [0.0, 4.816, -5.5], [-6.256, 10.835, -4.666], [-4.17, 7.223, -4.666], [-2.085, 10.835, -4.666], [-2.085, 3.612, -4.666], [0.0, 7.223, -4.666], [0.0, 0.0, -4.666], [2.085, 3.612, -4.666], [-6.256, 10.835, -2.112], [-4.17, 7.223, -2.112], [-2.085, 10.835, -2.112], [-2.085, 3.612, -2.112], [0.0, 7.223, -2.112], [0.0, 0.0, -2.112], [2.085, 3.612, -2.112], [-8.341, 12.039, -1.277], [-6.256, 8.427, -1.277], [-4.17, 12.039, -1.277], [-4.17, 4.816, -1.277], [-2.085, 8.427, -1.277], [4.17, 4.816, -1.277], [0.0, 4.816, -1.277], [-8.341, 12.039, 1.277], [-6.256, 8.427, 1.277], [-4.17, 12.039, 1.277], [-4.17, 4.816, 1.277], [-2.085, 8.427, 1.277], [4.17, 4.816, 1.277], [0.0, 4.816, 1.277], [-6.256, 10.835, 2.112], [-4.17, 7.223, 2.112], [-2.085, 10.835, 2.112], [-2.085, 3.612, 2.112], [0.0, 7.223, 2.112], [0.0, 0.0, 2.112], [2.085, 3.612, 2.112], [-6.256, 10.835, 4.666], [-4.17, 7.223, 4.666], [-2.085, 10.835, 4.666], [-2.085, 3.612, 4.666], [0.0, 7.223, 4.666], [0.0, 0.0, 4.666], [2.085, 3.612, 4.666], [-8.341, 12.039, 5.5], [-6.256, 8.427, 5.5], [-4.17, 12.039, 5.5], [-4.17, 4.816, 5.5], [-2.085, 8.427, 5.5], [4.17, 4.816, 5.5], [0.0, 4.816, 5.5], [2.103, 1.251, 8.0], [-4.086, 11.957, 8.001], [4.232, 4.819, 8.031], [-0.03, 4.896, 8.042], [-6.144, 8.315, 8.053], [-4.155, 4.916, 8.064], [-2.216, 8.323, 8.086], [2.063, 3.674, 8.77], [-10.358, 10.781, 8.815], [-6.275, 10.881, 8.981], [-2.044, 10.767, 8.914], [-2.045, 3.594, 8.932], [-0.01, 7.275, 8.95], [-4.192, 7.203, 9.109], [-2.87, 11.383, 11.236], [0.397, 0.805, 11.242], [1.729, 3.095, 11.247], [-7.2, 9.853, 11.277], [0.981, 7.213, 11.258], [-2.715, 2.83, 11.258], [-5.377, 12.323, 11.232], [4.137, 3.868, 11.705], [-0.242, 7.675, 13.542], [-5.123, 8.969, 13.544], [-3.327, 5.87, 13.559], [-1.977, 10.718, 13.59], [1.506, 4.524, 13.581], [-1.488, 2.811, 13.6], [-6.934, 12.089, 13.604], [-3.756, 13.961, 13.657], [4.119, 3.824, 14.42], [2.269, 7.013, 14.441], [0.996, 2.011, 14.459], [-4.469, 11.457, 14.474], [-7.576, 9.654, 14.49], [-5.757, 6.531, 14.53], [-2.697, 8.3, 14.535], [-0.884, 5.204, 14.548], [3.196, 5.398, 16.666], [-5.398, 13.069, 16.676], [2.553, 2.914, 16.677], [-0.582, 1.108, 16.681], [1.374, 8.553, 16.714], [-1.1, 9.226, 16.722], [0.723, 6.081, 16.711], [-3.575, 9.904, 16.717], [0.07, 3.59, 16.702], [-6.7, 8.097, 16.719], [-8.522, 11.264, 16.695], [-2.918, 12.382, 16.706], [-1.758, 6.754, 16.738], [-2.418, 4.267, 16.727], [-6.044, 10.579, 16.716], [-4.23, 7.421, 16.747], [-2.014, 10.812, 18.926], [-3.839, 13.975, 18.896], [-1.492, 2.679, 18.902], [-3.317, 5.836, 18.94], [-5.142, 9.008, 18.934], [-6.965, 12.171, 18.899], [1.642, 4.489, 18.899], [-0.184, 7.646, 18.933], [-7.622, 9.691, 19.793], [0.985, 2.009, 19.791], [-0.833, 5.158, 19.803], [-2.662, 8.327, 19.803], [-4.492, 11.498, 19.793], [4.113, 3.814, 19.793], [2.293, 6.962, 19.808], [-5.794, 6.522, 19.805], [-2.932, 12.403, 21.519], [-0.584, 1.114, 21.517], [-2.403, 4.264, 21.53], [-4.229, 7.429, 21.529], [-6.059, 10.599, 21.517], [2.544, 2.92, 21.517], [0.723, 6.07, 21.531], [-1.103, 9.234, 21.531], [-8.536, 11.274, 22.401], [0.07, 3.591, 22.415], [-1.754, 6.75, 22.406], [-3.583, 9.917, 22.394], [-5.408, 13.079, 22.404], [3.198, 5.396, 22.416], [1.374, 8.555, 22.404], [-6.71, 8.112, 22.39]]}, "structure_relaxed_in_r2scan": {"lattice_angstrom": [[6.256, 3.612, 0.0], [-10.426, 10.835, 0.0], [0.296, 2.506, 39.209]], "species": ["Ge", "Ge", "Ge", "Ge", "Ge", "Ge", "Ge", "Ge", "Ge", "Ge", "Ge", "Ge", "Ge", "Ge", "Ge", "Ge", "Zr", "Zr", "Zr", "Zr", "Zr", "Zr", "Zr", "Zr", "S", "S", "S", "S", "S", "S", "S", "S", "Cd", "Cd", "Cd", "Cd", "Cd", "Cd", "Cd", "S", "S", "S", "S", "S", "S", "S", "Cd", "Cd", "Cd", "Cd", "Cd", "Cd", "Cd", "S", "S", "S", "S", "S", "S", "S", "Cd", "Cd", "Cd", "Cd", "Cd", "Cd", "Cd", "S", "S", "S", "S", "S", "S", "S", "Cd", "Cd", "Cd", "Cd", "Cd", "Cd", "Cd", "S", "S", "S", "S", "S", "S", "S", "Cd", "Cd", "Cd", "Cd", "Cd", "Cd", "Cd", "S", "S", "S", "S", "S", "S", "S", "Cd", "Cd", "Cd", "Cd", "Cd", "Cd", "Cd", "S", "S", "S", "S", "S", "S", "S", "Cd", "Cd", "Cd", "Cd", "Cd", "Cd", "Cd", "S", "S", "S", "S", "S", "S", "S", "S", "S", "Zr", "Zr", "Zr", "Zr", "Zr", "Zr", "Zr", "Zr", "Ge", "Ge", "Ge", "Ge", "Ge", "Ge", "Ge", "Ge", "Ge", "Ge", "Ge", "Ge", "Ge", "Ge", "Ge", "Ge", "Zr", "Zr", "Zr", "Zr", "Zr", "Zr", "Zr", "Zr", "Ge", "Ge", "Ge", "Ge", "Ge", "Ge", "Ge", "Ge", "Ge", "Ge", "Ge", "Ge", "Ge", "Ge", "Ge", "Ge", "Zr", "Zr", "Zr", "Zr", "Zr", "Zr", "Zr", "Zr"], "cartesian_positions_angstrom": [[-1.659, 10.788, -14.577], [0.163, 7.633, -14.576], [-4.788, 8.986, -14.568], [-5.437, 6.504, -14.57], [-2.962, 5.823, -14.566], [-2.313, 8.308, -14.565], [-9.737, 10.332, -14.56], [1.986, 4.474, -14.559], [-6.614, 12.148, -14.558], [-1.136, 2.658, -14.556], [-7.263, 9.665, -14.558], [2.644, 6.951, -14.555], [-4.137, 11.468, -14.555], [-0.487, 5.145, -14.552], [1.338, 1.988, -14.544], [4.467, 3.79, -14.545], [-3.198, 9.891, -12.391], [-1.386, 6.75, -12.391], [-6.362, 8.064, -12.405], [-4.549, 4.924, -12.404], [0.429, 3.576, -12.384], [-5.035, 13.042, -12.385], [-8.177, 11.229, -12.39], [3.544, 5.375, -12.389], [-3.879, 7.403, -11.391], [-0.734, 9.221, -11.364], [-5.712, 10.576, -11.376], [-2.046, 4.225, -11.377], [2.873, 2.931, -11.35], [-0.204, 1.036, -11.35], [-2.537, 12.323, -11.346], [1.049, 6.106, -11.347], [2.14, 3.558, -8.89], [-0.019, 0.071, -8.894], [-2.092, 10.868, -9.024], [0.028, 7.198, -9.015], [-6.18, 10.809, -8.831], [-2.07, 3.69, -8.833], [-4.108, 7.262, -8.816], [-6.25, 8.392, -8.066], [-4.196, 4.84, -8.066], [-2.015, 8.465, -8.054], [-8.294, 11.983, -8.051], [4.148, 4.884, -8.051], [-4.15, 12.108, -8.047], [0.071, 4.794, -8.047], [-8.341, 12.039, -5.5], [-6.256, 8.427, -5.5], [-4.17, 12.039, -5.5], [-4.17, 4.816, -5.5], [-2.085, 8.427, -5.5], [4.17, 4.816, -5.5], [0.0, 4.816, -5.5], [-6.256, 10.835, -4.666], [-4.17, 7.223, -4.666], [-2.085, 10.835, -4.666], [-2.085, 3.612, -4.666], [0.0, 7.223, -4.666], [0.0, 0.0, -4.666], [2.085, 3.612, -4.666], [-6.256, 10.835, -2.112], [-4.17, 7.223, -2.112], [-2.085, 10.835, -2.112], [-2.085, 3.612, -2.112], [0.0, 7.223, -2.112], [0.0, 0.0, -2.112], [2.085, 3.612, -2.112], [-8.341, 12.039, -1.277], [-6.256, 8.427, -1.277], [-4.17, 12.039, -1.277], [-4.17, 4.816, -1.277], [-2.085, 8.427, -1.277], [4.17, 4.816, -1.277], [0.0, 4.816, -1.277], [-8.341, 12.039, 1.277], [-6.256, 8.427, 1.277], [-4.17, 12.039, 1.277], [-4.17, 4.816, 1.277], [-2.085, 8.427, 1.277], [4.17, 4.816, 1.277], [0.0, 4.816, 1.277], [-6.256, 10.835, 2.112], [-4.17, 7.223, 2.112], [-2.085, 10.835, 2.112], [-2.085, 3.612, 2.112], [0.0, 7.223, 2.112], [0.0, 0.0, 2.112], [2.085, 3.612, 2.112], [-6.256, 10.835, 4.666], [-4.17, 7.223, 4.666], [-2.085, 10.835, 4.666], [-2.085, 3.612, 4.666], [0.0, 7.223, 4.666], [0.0, 0.0, 4.666], [2.085, 3.612, 4.666], [-8.341, 12.039, 5.5], [-6.256, 8.427, 5.5], [-4.17, 12.039, 5.5], [-4.17, 4.816, 5.5], [-2.085, 8.427, 5.5], [4.17, 4.816, 5.5], [0.0, 4.816, 5.5], [2.104, 1.242, 8.01], [-4.084, 11.959, 8.017], [4.216, 4.826, 8.042], [-0.021, 4.892, 8.049], [-6.14, 8.345, 8.071], [-4.158, 4.898, 8.074], [-2.218, 8.324, 8.095], [2.061, 3.67, 8.76], [-10.378, 10.789, 8.754], [-6.261, 10.865, 8.904], [-2.027, 10.761, 8.871], [-2.048, 3.607, 8.903], [-0.02, 7.275, 8.926], [-4.189, 7.188, 9.099], [-2.815, 11.402, 11.232], [0.451, 0.729, 11.226], [1.745, 3.068, 11.258], [-7.236, 9.937, 11.264], [0.96, 7.225, 11.266], [-2.727, 2.852, 11.262], [-5.351, 12.315, 11.249], [4.15, 3.88, 11.716], [-0.24, 7.683, 13.557], [-5.128, 8.971, 13.558], [-3.331, 5.88, 13.568], [-1.987, 10.718, 13.608], [1.502, 4.522, 13.594], [-1.494, 2.824, 13.613], [-6.931, 12.073, 13.628], [-3.757, 13.952, 13.694], [4.118, 3.822, 14.43], [2.271, 7.019, 14.505], [0.992, 2.008, 14.511], [-4.48, 11.447, 14.539], [-7.581, 9.655, 14.538], [-5.758, 6.528, 14.558], [-2.707, 8.303, 14.572], [-0.885, 5.203, 14.563], [3.195, 5.395, 16.685], [-5.402, 13.072, 16.7], [2.555, 2.916, 16.694], [-0.586, 1.105, 16.699], [1.37, 8.554, 16.737], [-1.102, 9.231, 16.749], [0.724, 6.077, 16.73], [-3.578, 9.905, 16.746], [0.07, 3.586, 16.717], [-6.704, 8.095, 16.739], [-8.527, 11.268, 16.721], [-2.926, 12.384, 16.737], [-1.758, 6.752, 16.752], [-2.417, 4.268, 16.744], [-6.049, 10.583, 16.744], [-4.235, 7.422, 16.768], [-2.015, 10.812, 18.961], [-3.845, 13.977, 18.934], [-1.495, 2.683, 18.932], [-3.32, 5.842, 18.966], [-5.144, 9.005, 18.964], [-6.968, 12.173, 18.932], [1.638, 4.491, 18.929], [-0.188, 7.649, 18.959], [-7.625, 9.693, 19.82], [0.982, 2.01, 19.817], [-0.836, 5.158, 19.826], [-2.665, 8.327, 19.833], [-4.495, 11.497, 19.82], [4.109, 3.817, 19.817], [2.289, 6.965, 19.826], [-5.796, 6.521, 19.833], [-2.931, 12.398, 21.539], [-0.583, 1.109, 21.538], [-2.404, 4.262, 21.546], [-4.23, 7.424, 21.552], [-6.058, 10.592, 21.541], [2.544, 2.915, 21.538], [0.723, 6.067, 21.547], [-1.102, 9.23, 21.554], [-8.534, 11.268, 22.422], [0.07, 3.586, 22.431], [-1.752, 6.745, 22.427], [-3.579, 9.913, 22.418], [-5.405, 13.074, 22.424], [3.198, 5.392, 22.43], [1.374, 8.55, 22.426], [-6.71, 8.106, 22.417]]}}], "notes_on_the_results": {"notes": ["in cells 1 and 2 the two interfaces together are rich in the semiconductor's anions, as the search could choose among a face's endings and add atoms; a real contact with fewer to draw on could have another barrier", "a negative interface energy may mean that the two crystals gain by reacting, or may come from where a free chemical potential was put in its range. The barrier is that of the arrangements found, and another search could give a different one", "the search could add or remove atoms at the chemical potentials given, as if from a reservoir, and the interface energy includes what that gained; had the two crystals been their only source, with pure elements left over, the same cells would give 0.15 J/m², or less if those elements reacted in turn", "the calculated gap is 0.2 to 0.4 eV narrower than the measured one"]}, "run_times": ["structure search with the learned potential PET-MAD, 5 runs (105 to 199 atoms): 481 to 1,173 s each on 16 vCPUs (AMD EPYC, Intel Xeon).", "r²SCAN relaxation in our DFT code, 2 runs (188 atoms): 275 to 278 s each on 16 vCPUs (AMD EPYC).", "r²SCAN single point in our DFT code (188 atoms): 227 s on 60 vCPUs (AMD EPYC).", "r²SCAN single point in our DFT code (188 atoms): 133 s on 60 vCPUs (AMD EPYC)."]}